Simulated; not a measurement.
{"formula": "Ni2P2Se3S3", "space_group": "P1", "property": "surface energy and band edges", "of": {"face": "(-1 1 1)", "terminations": ["half a plane of P, with P at 1.53 Å beneath it as cut", "half a plane of P, with Ni2Se3S3 at 0.54 Å beneath it as cut"]}, "method": {"name": "r²SCAN+rVV10 on a slab, with HSE06 for the band edges that are marked so", "program": "dft"}, "notes": ["The cut leaves half of one plane on each side, and a face that ends in a whole plane can have very different values.", "The cut breaks 3.8 Ni–S (2.44 to 2.46 Å), 2.6 P–Se (2.19 to 2.20 Å), 1.3 Ni–Se (2.55 Å), 0.6 P–P (2.18 Å) and 0.6 P–S (2.04 Å) bonds per nm², for the two new faces together.", "The slab's two sides differ, so its energy and stress are their means, and any pair of numbers is in the order of the terminations.", "The slab is bare and stoichiometric. A learned potential (PET-OMat) chose its cut and starting positions, from which r²SCAN+rVV10 relaxed it, with its middle held.", "The remaining notes are on the crystal's structure and ground state.", "Without a U, the gap in r²SCAN+rVV10 of a compound with moments on an open d shell can be several times too narrow.", "r²SCAN+rVV10 can choose the wrong magnetic order, or give one to a crystal that really has none."], "caution": "Some of these results are doubtful; see the notes after them.", "values": {"mean_surface_energy_J_per_m2": null, "ionisation_energy_eV": null, "electron_affinity_eV": null}, "structure": {"cell": {"a": 5.939, "b": 5.971, "c": 6.772, "alpha": 81.47, "beta": 73.55, "gamma": 60.52}, "sites": [["Ni", "1a", 0, 0, 0], ["Ni", "1a", 0.3332, 0.3441, 0.0014], ["P", "1a", 0.6251, 0.6572, 0.1618], ["P", "1a", 0.7108, 0.6722, 0.827], ["Se", "1a", 0.0968, 0.3228, 0.7473], ["Se", "1a", 0.2447, 0.0108, 0.2477], ["Se", "1a", 0.7422, 0.0269, 0.7486], ["S", "1a", 0.3914, 0.6734, 0.7688], ["S", "1a", 0.5988, 0.3244, 0.2279], ["S", "1a", 0.9367, 0.664, 0.2277]], "relaxed_in": "r²SCAN+rVV10", "starting_structure": "a calculated one from the Alexandria database", "slab": {"atoms": 140, "thickness_A": 18.0, "surface_cell": {"a": 10.19, "b": 15.71, "gamma": 103.1}}}, "ground_state": {"method": "r²SCAN+rVV10", "program": "dft", "energy_above_hull_meV_per_atom": 5, "magnetic_order": "antiferromagnetic"}, "notes_on_the_results": {"notes": ["The slab, or the cell that it's set against, may not have kept the crystal's state of spins and orbitals, since the slab has under a quarter of that cell's gap. So its figures are unreliable, and none is given as a value."], "on_the_method": {"known_error": "None applies, since it gives no value."}}, "run_times": {"this_property": ["The learned potential PET-OMat, first guess at the structure, which DFT may not use (20 atoms): 9 s on 4 vCPUs (AMD EPYC).", "The learned potential PET-OMat, screening and relaxations of candidate slabs, 5 runs: from 14 s (at most 96 atoms) to 4.0 min (at most 96 atoms, 13 faces) on 16 vCPUs (AMD EPYC), summing to 11 min.", "r²SCAN+rVV10 single point, 22 runs (spin-polarised): from 20 s (20 atoms, 32 k-points) to 29 min (100 atoms, 24 k-points, cell with vacuum) on 16 vCPUs, summing to 2.0 h.", "r²SCAN+rVV10 single point, 3 runs (140 atoms, 24 k-points, spin-polarised, cell with vacuum): 8.1 to 21 min each on 32 vCPUs, summing to 40 min.", "r²SCAN+rVV10 relaxation in a fixed cell, 8 runs (spin-polarised, cell with vacuum): from 3.8 min (80 atoms, 4 k-points, 7 steps) to 24 min (100 atoms, 12 k-points, 8 steps) on 16 vCPUs (Intel Xeon), summing to 74 min.", "r²SCAN+rVV10 relaxation in a fixed cell (140 atoms, 12 k-points, spin-polarised, cell with vacuum, 7 steps): 12 min on 32 vCPUs (Intel Xeon).", "r²SCAN+rVV10 single point with band energies, 4 runs (spin-polarised): from 20 s (20 atoms, 18 k-points, bands at 1 k-point) to 22 min (120 atoms, 9 k-points, bands at 14 k-points, cell with vacuum) on 16 vCPUs (Intel Xeon), summing to 54 min.", "HSE06 single point with band energies (20 atoms, 18 k-points, bands at 6 k-points, spin-polarised): 76 s on 16 vCPUs (AMD EPYC).", "HSE06 single point, 2 runs (100 atoms, 4 k-points, spin-polarised, cell with vacuum): 21 to 29 min each on 16 vCPUs (Intel Xeon).", "HSE06 single point, 2 runs (80 atoms, 4 k-points, spin-polarised, cell with vacuum): 6.6 to 15 min each on 32 vCPUs.", "Together these used 121 vCPU-hours.", "These runs were for 5 cuts of its faces together."]}}